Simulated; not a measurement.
{"formula": "CoZrF6", "space_group": "R-3", "property": "orbital make-up of the electronic states", "method": {"name": "r²SCAN+U (U = 2.3 eV on Co), with Löwdin's projections of the states", "program": "our DFT code", "known_error": "In our tests on eleven compounds of Cr to Ni, VASP's U, which acts on other orbitals than our DFT code's, gave the d states 1 to 9 points more of the valence edge, in one made the lowest empty state another band's, and moved the d states' centre up by up to 0.4 eV and the anion's p down by up to 0.6 in the five where those were compared, while another choice of orbitals often changes a share by 10 to 60% of itself."}, "notes": ["Our DFT code projects the states on free atoms' orbitals, made orthogonal by Löwdin's method, and our own script averages over energy, so counts and shares are approximate.", "A shell's centre is the mean energy of the middle 80% of its filled states, over all its element's atoms, and its marks are the means around their 10% and 90% points. Its count includes its share of the bonds, so a formally empty shell has one too.", "What a shell has below the lowest energy that is counted, as in the 2s bands of N, O and F, is left out, so its count can be short.", "Energies are from the valence-band top, and states are counted down to −12 eV. A shell may have gaps between its marks, so its centre is a mean and needn't be a level. Weight in a distant band can pull a mark far out, and the centre too.", "The U lowers the filled states of the shell that it acts on and raises the empty ones, so these figures depend on its size.", "The shares of the highest filled and the lowest empty state are means over any states that are degenerate with them. Those within 0.3 eV can differ, since a flatter band nearby can outweigh that state.", "The rest of the states lies in shells that aren't named, such as most elements' outer s, or in no orbital, as between the atoms. Most metals' empty p shells aren't projected on, so their neighbours' counts and shares take in part of that weight.", "The remaining notes are on the crystal's structure and ground state.", "In our tests on five chlorides and bromides, the gap in r²SCAN with a U was up to 1.5 eV too narrow. We have tested no fluoride, whose gap may be several eV too narrow.", "r²SCAN+U can choose the wrong magnetic order, or give one to a crystal that really has none."], "caution": "The crystal's structure or ground state is in some doubt; see the notes after the results.", "values": {"filled_shells": {"Co 3d": {"electrons_per_atom": 7.1, "centre_eV": -2.0, "lower_mark_eV": -5.3, "upper_mark_eV": 0.0}, "Zr 4d": {"electrons_per_atom": 1.5, "centre_eV": -4.89, "lower_mark_eV": -6.2, "upper_mark_eV": -3.4}, "F 2p": {"electrons_per_atom": 5.6, "centre_eV": -3.93, "lower_mark_eV": -5.6, "upper_mark_eV": -2.7}}, "shares_within_0.3_eV_of_the_valence_band_top_percent": {"Co 3d": 89, "F 2p": 10, "Zr 4d": 1}, "shares_within_0.3_eV_of_the_conduction_band_bottom_percent": {"Co 3d": 91, "Zr 4d": 6, "F 2p": 2, "the rest": 1}, "shares_of_the_highest_filled_state_percent": {"Co 3d": 87, "F 2p": 12}, "shares_of_the_lowest_empty_state_percent": {"Co 3d": 89, "Zr 4d": 9, "F 2p": 1, "the rest": 1}}, "structure": {"cell": {"a": 5.481, "c": 13.911}, "sites": [["Co", "3a", 0, 0, 0], ["Zr", "3b", 0, 0, 0.5], ["F", "18f", -0.0028, 0.4074, 0.7498]], "relaxed_in": "r²SCAN+U (U = 2.3 eV on Co)", "starting_structure": "a measured one from the Crystallography Open Database"}, "ground_state": {"method": "r²SCAN+U", "program": "our DFT code", "energy_above_hull_meV_per_atom": 21, "magnetic_order": "antiferromagnetic"}, "notes_on_the_results": {"notes": ["The remaining notes are on the crystal's structure and ground state.", "The electrons with a U may settle in several states, and this is the lowest that a search found in this cell."]}, "run_times": {"this_property": ["Our DFT code, r²SCAN+U single point with density of states (16 atoms, 6×6×6 k-mesh, 12×12×12 k-mesh for the density of states, spin-polarised): 25 s on 16 vCPUs (AMD EPYC)."]}}